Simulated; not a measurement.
{"formula": "LaPdCrO6", "space_group": "P-31c", "property": "effective masses", "method": {"name": "r²SCAN without spin–orbit coupling or phonons, as the bare bands' conductivity masses, averaged over each edge's carriers at 300 K", "program": "The DFT code and BoltzTraP2 26.3.1", "known_error": "We have no test on magnets or on bands as narrow as its holes', whose masses depend strongly on the functional, and whose real carriers often hop as small polarons."}, "notes": ["A carrier's mass is the harmonic mean over directions.", "The distance to the next band is the least at one k-point, among the states within 0.1 eV of the edge.", "A density-of-states mass is that of one band with both spins which would hold as many carriers.", "The moments are held in their order, which a real crystal may have lost at 300 K. Another order, even of nearly the same energy, can halve or double a heavy mass.", "Coordinates of k are in the reciprocal axes of the conventional cell.", "The remaining notes are on the crystal's structure and ground state.", "r²SCAN can choose the wrong magnetic order, or give one to a crystal that really has none."], "caution": "Some of these results are doubtful; see the notes after them.", "structure": {"cell": {"a": 5.095, "c": 10.239}, "sites": [["La", "2b", 0, 0, 0], ["Pd", "2c", "1/3", "2/3", 0.25], ["Cr", "2d", "2/3", "1/3", 0.25], ["O", "12i", 0.0166, 0.3865, 0.6462]], "relaxed_in": "r²SCAN", "starting_structure": "a calculated one from the Open Quantum Materials Database"}, "values": {"electron_mass_mₑ": 2.6, "electron_masses_by_direction_mₑ": {"in the ab plane": 2.5, "along c": 2.8}, "electron_density_of_states_mass_mₑ": 2.5, "effective_density_of_conduction_states_at_300_K_per_cm3": 1e+20, "conduction_bottom_at": "Γ", "distance_to_the_next_conduction_band_of_its_spin_eV": 0.0, "distance_to_the_conduction_bottom_of_the_other_spin_eV": 1.04, "hole_mass_mₑ": 5.6, "hole_masses_by_direction_mₑ": {"in the ab plane": 11, "along c": 2.8}, "hole_density_of_states_mass_mₑ": 8.3, "effective_density_of_valence_states_at_300_K_per_cm3": 6e+20, "valence_top_at": "M", "distance_to_the_next_valence_band_of_its_spin_eV": 0.0, "distance_to_the_valence_top_of_the_other_spin_eV": 0.46}, "ground_state": {"method": "r²SCAN", "program": "dft", "energy_above_hull_meV_per_atom": 135, "magnetic_order": "ferromagnetic", "kind_of_order_is_decided_in_this_method": false}, "notes_on_the_results": {"notes": ["Two bands of one spin meet at the conduction bottom, to within 5 meV.", "HSE06 puts the valence top near k = (0.25, 0.25, 0.5), so the holes' masses may differ from these.", "The gap of these bands, 0.39 eV, is well under HSE06's, 1.82, but HSE06 can overstate the gaps of such compounds, so either may be the nearer.", "The real crystal may be a metal, without these band edges.", "The remaining notes are on the crystal's structure and ground state.", "The magnetic order is undecided, since the lowest states are too close to rank with confidence.", "The gap depends on the order: in r²SCAN and on the same k-points, another state, with opposed spins and no net moment, has a gap that is 0.12 eV wider.", "Without a U, the gap in r²SCAN of a compound with moments on an open d shell can be several times too narrow."]}, "run_times": {"this_property": ["r²SCAN single point with band energies, 5 runs (18 atoms, 256 k-points, spin-polarised): from 13 s (bands at 35 k-points) to 41 s (bands at 320 k-points) on 16 vCPUs (AMD EPYC), summing to 2.5 min.", "BoltzTraP2, band interpolation and Boltzmann transport (18 atoms, 10 bands, 448 irreducible k-points): 12 s on 4 vCPUs (AMD EPYC).", "Together these used 40 vCPU-minutes."]}}